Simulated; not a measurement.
{"formula": "Mg2Al4Si5O18", "space_group": "Cccm", "property": "large polarons", "method": {"name": "r²SCAN, by Fröhlich's model and Feynman's solution of it, from the band masses, the Born charges and the vibrations at Γ", "program": "dft", "known_error": "In our tests on six simple semiconductors and halides, the electrons' coupling lay within 20% of the value that follows from measurements in five (listed by Devreese, arXiv:cond-mat/0004497) and was half of it in CuCl (whose measured phonon we took from memory), and holes, edges of d or f bands and compounds of Pb, Bi or Po weren't tested."}, "notes": ["Masses are in electron masses, at the polar phonons' energy from each band edge, and α is the Fröhlich coupling. The model leaves out short-range forces, which can trap a carrier whatever its α.", "The remaining notes are on the crystal's structure and ground state.", "The gap in r²SCAN is typically 20 to 30% too narrow, by our tests."], "caution": "Some of these results are doubtful; see the notes after them.", "values": {"electron_frohlich_coupling": 2.0, "electron_polaron_binding_meV": 184, "electron_polaron_mass_m_e": 0.75, "hole_frohlich_coupling": 6.3, "hole_polaron_binding_meV": null, "hole_polaron_mass_m_e": null, "mean_longitudinal_polar_phonon_meV": 89}, "structure": {"cell": {"a": 9.721, "b": 17.09, "c": 9.37}, "sites": [["Mg", "8h", 0, 0.1624, 0.25], ["Al", "8k", 0.25, 0.25, 0.25], ["Al", "8l", 0.1916, 0.0508, 0], ["Si", "4a", 0, 0, 0.25], ["Si", "8l", 0.0781, 0.3071, 0], ["Si", "8l", 0.2381, 0.6355, 0], ["O", "8l", 0.0797, 0.6648, 0], ["O", "8l", 0.1851, 0.3774, 0], ["O", "8l", 0.2499, 0.5435, 0], ["O", "16m", 0.0836, 0.0625, 0.1511], ["O", "16m", 0.1028, 0.2524, 0.1413], ["O", "16m", 0.189, 0.1737, 0.3584]], "relaxed_in": "r²SCAN", "starting_structure": "a calculated one from the Materials Project"}, "ground_state": {"method": "r²SCAN", "program": "dft", "energy_above_hull_meV_per_atom": 0, "magnetic_order": "none"}, "notes_on_the_results": {"notes": ["ε∞ is 2.31 and ε₀ is 4.69, and 1/ε∞ − 1/ε₀, as a mean over directions, is 0.220. The longitudinal polar modes that screen most lie between 52 and 153 meV.", "Electrons, at Γ: the conductivity mass is 0.51, and α uses ⟨√m⟩² = 0.51. Summed over the polar modes, α is 2.00, and with a mean phonon of 90 meV the length √(ħ/2mω) is 9.1 Å. The polaron is bound by 184 meV, and its mass is 0.75.", "Holes, at Γ: the conductivity mass is 2.9, and α uses ⟨√m⟩² = 5.2. Summed over the polar modes, α is 6.30, and with a mean phonon of 90 meV the length √(ħ/2mω) is 2.8 Å. The polaron is bound by 644 meV, and its mass is 180. With the band's anisotropy, the coupling is taken to add to the polaron's mass as α = 9.00 would in a round band. By direction and band, the masses run from about 1.4 to 73 or more, so one mass stands for them only roughly. The polaron's binding and mass count as no value, since so strongly coupled a carrier may well trap itself and hop, which a large polaron's model doesn't describe.", "The remaining notes are on the crystal's structure and ground state.", "Learned potentials relaxed some other structures of this formula and put them higher, and DFT didn't calculate them, so one may still be lower."]}, "run_times": {"this_property": ["r²SCAN DFPT Γ-point phonons, permittivity and Born charges with their ground state (58 atoms, 16 k-points, further k-points of its own for the field's response): 4.8 min on 16 vCPUs (AMD EPYC).", "r²SCAN single point with band energies (58 atoms, 16 k-points, bands at 56 k-points): 46 s on 16 vCPUs (AMD EPYC).", "Together these used 89 vCPU-minutes."]}}